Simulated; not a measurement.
{"formula": "Zr2NiOsBi2", "space_group": "I-42d", "property": "relaxed structure and formation energy", "method": {"name": "r²SCAN", "program": "dft", "known_error": "On compounds other than oxides and halides in our tests, it missed measured formation enthalpies by 0.06 eV per atom and volumes by 1.6% on average. Its competing phases and elements may have used any of our builds. Put on one zero, their energies agreed within 0.13 meV per atom in nine of ten, but about one magnetic run in fifty ended in another state."}, "notes": ["A learned potential took the relaxation's first steps, and DFT finished it. No distortion of lower symmetry was looked for, except any that an order of spins or orbitals brings, so the crystal may be unstable against one.", "The values with spin–orbit coupling rest on a further run, with no atom moved. All the others leave it out. In our tests on four compounds of Pb, formation energies lay 0.12 eV per atom below measured enthalpies on average without the coupling, and 0.03 below with it.", "The hull is built from a list of measured and predicted phases of these elements, in the same method. Most of those were relaxed by a learned potential and then loosely by DFT, which in a few left the potential's cell as it was.", "In our tests the cohesive energies of 22 transition metals missed by 0.4 eV per atom on average, and a compound carries its elements' errors in proportion.", "Without spin–orbit coupling, which lowers free atoms of Tl, Pb, Bi and Po, the cohesive energy is too high.", "Our list of phases has no other structure of this formula, so none was compared.", "Without spin–orbit coupling, the gap in r²SCAN of a compound of Pb, Bi or Po can be far wider than the real one, as it is in PbTe and Bi₂Te₃."], "caution": "Some of these results are doubtful; see the notes after them.", "values": {"formation_energy_eV_per_atom": -0.425, "energy_above_hull_meV_per_atom": 31, "cohesive_energy_eV_per_atom": 5.21, "band_gap_eV": 0.59, "gap_is_direct": false, "least_direct_gap_eV": 0.83, "density_g_per_cm3": 11.0, "volume_Å3_per_atom": 21.37, "magnetic_order": "none", "formation_energy_with_spin_orbit_eV_per_atom": -0.371, "band_gap_with_spin_orbit_eV": 0.52, "least_direct_gap_with_spin_orbit_eV": 0.74, "dimensions_of_bonding": 3, "is_polar": false, "nearest_neighbours_Å": {"Ni–Bi": 2.71, "Zr–Os": 2.74}, "neighbours": {"Zr": "2 Os at 2.74 Å, 2 Ni at 2.76 Å and 6 Bi at 3.13 to 3.23 Å", "Ni": "4 Bi at 2.71 Å and 4 Zr at 2.76 Å", "Os": "4 Zr at 2.74 Å and 4 Bi at 2.79 Å", "Bi": "2 Ni at 2.71 Å, 2 Os at 2.79 Å and 6 Zr at 3.13 to 3.23 Å"}, "lowest_mixture_of_other_formulas": [{"formula": "Zr3Ni4Bi4", "space_group": "I-42m", "share_of_atoms": 0.458, "formation_energy_eV_per_atom": -0.445, "structure_is_from": "OQMD"}, {"formula": "ZrOs", "space_group": "Pm-3m", "share_of_atoms": 0.333, "formation_energy_eV_per_atom": -0.625, "structure_is_from": "the Materials Project"}, {"formula": "ZrBi2", "space_group": "Pnnm", "share_of_atoms": 0.125, "formation_energy_eV_per_atom": -0.353, "structure_is_from": "the Materials Project"}, {"formula": "Bi", "share_of_atoms": 0.083}], "energy_above_that_mixture_meV_per_atom": 31}, "structure": {"cell": {"a": 6.358, "c": 12.689}, "sites": [["Zr", "8d", 0.2533, 0.25, 0.125], ["Ni", "4a", 0, 0, 0], ["Os", "4b", 0, 0, 0.5], ["Bi", "8d", 0.7608, 0.25, 0.125]], "relaxed_in": "r²SCAN", "before_relaxation": {"source": "a calculated one from the Open Quantum Materials Database", "space_group": "I-42d", "cell": {"a": 6.446, "c": 12.856}, "sites": [["Zr", "8d", 0.2522, 0.25, 0.125], ["Ni", "4a", 0, 0, 0], ["Os", "4b", 0, 0, 0.5], ["Bi", "8d", 0.7601, 0.25, 0.125]]}}, "notes_on_the_results": {"notes": ["With a gap as narrow as this crystal's, r²SCAN can put the wrong valley lowest, as it does in Ge.", "The formation energy is relative to ω-Zr (lower in r²SCAN than its usual form), ferromagnetic fcc Ni, hcp Os and rhombohedral Bi.", "No moments survive from a start with parallel spins.", "The band gap is indirect, from Γ to a point near k = (0, 0, 0.67). The least direct gap lies at Γ. Here k is in the reciprocal axes of the conventional cell.", "Spin–orbit coupling changes the gap by at most a third, and on average narrows the direct gaps by under a third of the least one, so the bands are taken not to be inverted by it."]}, "run_times": {"relaxation_and_ground_state": ["The learned potential PET-OMat, first guess at the structure, which DFT may not use (12 atoms): 8 s on 4 vCPUs (AMD EPYC).", "r²SCAN single point, 4 runs (12 atoms): from 19 s (75 k-points) to 52 s (6×6×6 k-mesh) on 4 vCPUs (Intel Xeon), summing to 2.1 min.", "r²SCAN relaxation (12 atoms, 75 k-points, 5 steps): 35 s on 4 vCPUs (Intel Xeon).", "r²SCAN single point with band energies (12 atoms, 5×5×5 k-mesh, bands at 62 k-points): 17 s on 16 vCPUs (Intel Xeon).", "r²SCAN single point with band energies (12 atoms, 5×5×5 k-mesh, bands at 9 k-points): 44 s on 4 vCPUs (Intel Xeon).", "r²SCAN+SOC single point with band energies, 2 runs (12 atoms, 75 k-points): 9 s (bands at 10 k-points) and 30 s (with a search for the band edges over many further k-points) on 16 vCPUs.", "Together these used 29 vCPU-minutes."]}}